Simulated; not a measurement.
{"formula": "LuNiGe", "space_group": "Pnma", "property": "electric field gradients and quadrupole couplings", "method": {"name": "r²SCAN", "program": "our DFT code", "known_error": "In our tests on 74 crystals, 83 quadrupole couplings of various elements lay typically 10% from the measured ones, and within 25% four times in five, though small ones can be far off."}, "notes": ["The gradients are for atoms at rest. Vzz is the tensor's principal value of largest size. A coupling is the size of eQVzz/h, for the isotope's tabulated quadrupole moment Q (Stone, IAEA, INDC(NDS)-0833, 2021).", "Spin–orbit coupling is left out, which can move the gradients at and beside Lu. In our tests it moved some heavy elements' by next to nothing, and Bi's in Bi₂Se₃ by over half.", "The gradient at Ni is less sure than the known error says. In our repeats of gradients over 0.3 × 10²¹ V/m² that passed our other checks, our DFT code's and VASP's sizes differed by over a quarter at 17 of 48 sites of Ni and 12 of 44 of Ir, against 4% of all others."], "caution": "Some of these results are doubtful; see the notes after them.", "structure": {"cell": {"a": 6.711, "b": 4.143, "c": 7.164}, "sites": [["Lu", "4c", 0.0065, 0.25, 0.2066], ["Ni", "4c", 0.3093, 0.25, 0.9197], ["Ge", "4c", 0.1998, 0.25, 0.5903]], "relaxed_in": "r²SCAN", "starting_structure": "a calculated one from the Materials Project"}, "values": {"sites": {"Lu": {"Vzz_1e21_V_per_m2": -3.04, "asymmetry": 0.83, "isotope": "175Lu", "quadrupole_coupling_size_MHz": 256, "highest_NQR_line_MHz": 50.9}, "Ni": {"Vzz_1e21_V_per_m2": 2.87, "asymmetry": 0.75, "isotope": "61Ni", "quadrupole_coupling_size_MHz": 11.3, "highest_NQR_line_MHz": 6.13}, "Ge": {"Vzz_1e21_V_per_m2": 6.48, "asymmetry": 0.31, "Vzz_axis": "at 82° to its shortest bond (to Ni)", "isotope": "73Ge", "quadrupole_coupling_size_MHz": 30.7, "highest_NQR_line_MHz": 5.08}}}, "ground_state": {"method": "r²SCAN", "program": "our DFT code", "energy_above_hull_meV_per_atom": 0, "magnetic_order": "none"}, "notes_on_the_results": {"notes": ["By Löwdin's projections, Ge's p orbital along the axis of Vzz holds 1.05 electrons, and the two across it 1.13 each on average. These counts move charge from anions to cations, so they compare only between sites with like neighbours, and to about 0.03 electron. In our tests an imbalance of under 0.2 electron followed the gradient poorly.", "At Lu and Ni, a coarser mesh of k-points may change the gradient by up to a quarter, or by 0.04 × 10²¹ V/m² where it is small.", "Where the asymmetry is near 1, Vzz's sign and axis say little.", "The remaining notes are on the crystal's structure and ground state.", "Learned potentials relaxed some other structures of this formula and put them higher, and DFT didn't calculate them, so one may still be lower."]}, "run_times": {"this_property": ["Our DFT code, r²SCAN single point with electric field gradients, 2 runs (12 atoms): 17 s (450 k-points) and 36 s (924 k-points) on 16 vCPUs (AMD EPYC).", "Our DFT code, r²SCAN single point (12 atoms, 450 k-points): 25 s on 16 vCPUs (AMD EPYC).", "Together these used 21 vCPU-minutes."]}}